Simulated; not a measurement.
{"formula": "Co6Ge2Si", "space_group": "Amm2", "property": "band gap", "method": {"name": "HSE06, without phonons or spin–orbit coupling", "program": "dft", "known_error": "In our tests HSE06 closed several narrow gaps, of up to 0.3 eV, and an optical one of 0.75 eV. A zero can also be false where the real crystal has a lower symmetry."}, "notes": ["The remaining notes are on the crystal's structure and ground state.", "r²SCAN puts the magnetic metals Cr, Fe and Co too low in energy beside many of their compounds, so one that has been made can seem unstable, most of all where that element is among its competing phases.", "r²SCAN can give a metal moments that are too large, or that the real one lacks, and can choose the wrong order."], "caution": "The crystal's structure or ground state is in some doubt; see the notes after the results.", "values": {"band_gap_eV": 0.0}, "structure": {"cell": {"a": 2.722, "b": 11.279, "c": 6.668}, "sites": [["Co", "2a", 0, 0, 0], ["Co", "2b", 0.5, 0, 0.3145], ["Co", "4d", 0, 0.1255, 0.5405], ["Co", "4e", 0.5, 0.1831, 0.8803], ["Ge", "4d", 0, 0.1796, 0.1881], ["Si", "2b", 0.5, 0, 0.7184]], "relaxed_in": "r²SCAN", "starting_structure": "a calculated one from the Open Quantum Materials Database"}, "ground_state": {"method": "r²SCAN", "program": "dft", "energy_above_hull_meV_per_atom": 99, "band_gap_eV": 0.0, "magnetic_order": "antiferromagnetic", "kind_of_order_is_decided_in_this_method": false}, "notes_on_the_results": {"notes": ["The remaining notes are on the crystal's structure and ground state.", "The crystal's relaxation began in space group P-62m with 9 atoms in the primitive cell, and didn't keep that symmetry.", "The magnetic order is undecided, since the lowest states are too close to rank with confidence."]}, "run_times": {"this_property": ["HSE06 single point with band energies (18 atoms, 80 k-points, bands at 7 k-points, spin-polarised): 48 min on 16 vCPUs (AMD EPYC).", "HSE06 single point (18 atoms, 80 k-points, spin-polarised): 32 min on 16 vCPUs (AMD EPYC).", "Together these used 21 vCPU-hours."]}}